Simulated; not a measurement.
{"material": "amorphous SiO₂/largely crystalline HfO₂ with an oxide layer of 50% B and 50% Sc", "family": "dipole layers between amorphous silica and largely crystalline hafnia", "design": {"dopant": "B", "codopant": "Sc", "share": 50}, "added_cations_1e14_per_cm2": {"B": 3.63, "Sc": 3.63}, "method": "Learned potentials made this structure. NEP89 quenched the two films, and PET-MAD relaxed them, and then, with every mass set to 25 u, melted the middle of the stack at 5000 K, held it at 3200 K for 4.5 ps, cooled it to 1400 K in 9 ps and then to 100 K, and relaxed it. r²SCAN at 500 eV (PAW, Γ point, dipole correction) then relaxed it for up to 12 steps, towards 0.12 eV/Å. Atoms tagged 0 stayed where the potentials put them, and those tagged 2 moved as one body. The undoped stacks' and crystalline oxides' values were calculated beforehand in the DFT code, with the same PAW files. A threshold shift is the vacuum step of a blank, which is the same stack with a layer of HfO₂, less this stack's.", "check_against_measurements": "This method missed its check: for six elements, differences between mean shifts were 0.32 V off, where 0.25 was allowed and predicting no change gives 0.44. That supports a large change's direction, and not its size. The other quantities are unchecked. No measured shift was compared for B. Measured with Sc alone, in other stacks: −0.05 V for a whole film of its oxide, with fixed charge taken out (Adachi et al., ECS Transactions 11(4), 157, 2007).", "limits": "There is no silicon channel, gate metal or fixed charge, and the layer was put at the interface by hand. The potentials have no explicit long-range electrostatics. PET-MAD's energies favour large dipoles more than r²SCAN's do, so it probably exaggerates differences between layers. The slab's free faces can set its gap. The melt's height is fixed by an assumed volume for each oxide, which the added thickness mostly repeats.", "note": "This is one small glass. Its step scatters from glass to glass by 0.6 to 1.2 V, depending on the layer, so only the mean of many is a prediction. A state's shares are as the DFT code divides it among the atoms, and another division would give other shares.", "zero_of_the_shifts": "The blank only adds HfO₂ to HfO₂, which should shift nothing, yet its vacuum step lies 0.26 ± 0.05 V from that of the stack with no layer, for an unknown cause. So the zero of these shifts is unsure by about that much, and those from the blank were mostly more negative than the measured ones. This layer's mean shift is negative from the blank and positive from the stack with no layer, so the calculation doesn't show which way it moves a threshold.", "threshold_shift_of_all_cells_V": {"mean": -0.208, "standard_error": 0.075, "cells": 126, "mean_from_the_stack_with_no_layer": 0.061}, "r2SCAN": {"vacuum_step_hafnia_less_silica_eV": -2.254, "slab_gap_eV": 3.839, "highest_filled_state_shares": {"Si": 0.02, "O": 0.93, "Hf": 0.0, "B": 0.02, "Sc": 0.02}, "lowest_empty_state_shares": {"Si": 0.0, "O": 0.41, "Hf": 0.58, "B": 0.0, "Sc": 0.01}, "threshold_shift_V": 0.112, "largest_force_left_eV_per_angstrom": 0.218, "dopants": {"B": {"effective_coordination_number": 2.95, "oxygen_bond_angstrom": 1.367, "share_of_its_oxygens_on_Si": 0.55, "share_of_its_oxygens_on_Hf": 0.36}, "Sc": {"effective_coordination_number": 4.29, "oxygen_bond_angstrom": 2.037, "share_of_its_oxygens_on_Si": 0.38, "share_of_its_oxygens_on_Hf": 0.69}}, "Si_O_Si_bridges": 39, "oxygens_on_one_Si": 18, "O_O_bonds": 0}, "structure_from_the_learned_potentials": {"cell_angstrom": [10.5, 10.5, 29.0], "elements": "Si Si O O O Si O Si Si O O Si O O Si O O O O O O Si O O Si Si Si Si O O O Si O O O O Si O Si O O O O O Si O O O Si O O Si O Si O O Si O O O Si O Si O O O O O Si O Si O Hf O Hf O O O O O O O O O Hf Hf Hf Hf O O O O O O O Hf Hf Hf O O O O O Hf Hf O O O O Hf O Hf O O O Hf O Hf Hf O Hf O O Hf O O O O Hf Hf Hf O Hf O O O O O Hf O Hf O O O B Sc O Sc O O O Sc B B B O O O O O Sc O O O", "tags": "11010011101110000100101101000010011000100000001101111100010111110011101111111111112121212122211211222122222122221212212212121221212111212111122211111111111111111111", "positions_angstrom": [[2.184, 10.338, 17.428], [5.785, 7.569, 9.65], [6.332, 1.3, 5.307], [3.614, 9.54, 17.22], [5.314, 8.679, 8.514], [4.929, 1.329, 6.16], [5.128, 2.41, 10.921], [8.63, 3.942, 10.598], [2.285, 9.691, 13.632], [9.841, 3.925, 7.034], [7.432, 4.353, 11.603], [9.737, 1.087, 11.754], [9.784, 0.124, 19.303], [1.359, 10.039, 5.553], [8.41, 9.022, 7.501], [3.289, 8.158, 5.734], [5.456, 6.79, 6.53], [9.75, 5.145, 10.567], [3.045, 9.826, 7.746], [9.927, 9.384, 7.072], [4.497, 6.651, 10.131], [8.284, 3.799, 7.495], [10.046, 1.06, 13.325], [3.816, 4.217, 11.646], [10.483, 0.13, 6.198], [8.918, 5.477, 15.127], [7.74, 1.018, 6.081], [6.879, 6.454, 7.224], [4.402, 2.863, 6.24], [0.426, 1.409, 7.068], [0.692, 1.13, 10.986], [3.821, 6.833, 6.513], [3.861, 0.31, 5.47], [2.895, 2.449, 10.276], [2.718, 0.72, 13.736], [8.003, 7.577, 6.896], [0.567, 2.962, 7.46], [3.082, 6.84, 7.991], [1.301, 2.543, 10.478], [7.867, 2.301, 7.068], [8.279, 9.181, 9.093], [9.19, 0.723, 5.327], [6.716, 6.516, 8.844], [3.444, 5.372, 5.886], [4.472, 10.071, 8.52], [1.948, 3.514, 6.886], [5.491, 1.165, 15.044], [4.249, 10.471, 10.088], [2.856, 9.693, 6.116], [10.191, 6.42, 14.864], [9.064, 2.455, 11.126], [3.411, 5.816, 9.187], [6.62, 8.398, 10.832], [6.45, 0.917, 13.713], [8.104, 3.951, 9.087], [0.556, 2.949, 9.078], [3.469, 4.04, 6.836], [1.784, 8.861, 12.29], [7.447, 10.14, 6.863], [7.536, 10.289, 14.09], [7.263, 3.866, 13.144], [4.35, 1.862, 17.327], [0.809, 5.269, 10.97], [1.08, 3.773, 11.558], [3.98, 4.497, 8.341], [5.157, 0.792, 7.694], [1.971, 5.528, 9.857], [6.75, 0.493, 10.201], [5.35, 0.825, 10.936], [7.414, 4.981, 6.8], [7.653, 9.682, 10.459], [8.852, 10.219, 11.415], [7.268, 6.311, 19.621], [3.273, 3.57, 14.711], [7.619, 1.083, 19.593], [5.979, 9.034, 16.157], [0.492, 2.896, 18.129], [8.948, 4.674, 16.51], [1.105, 9.327, 14.703], [5.49, 0.376, 12.5], [5.615, 5.281, 19.581], [9.272, 9.072, 16.085], [2.322, 9.558, 23.685], [5.752, 7.998, 20.079], [2.32, 2.874, 22.159], [3.51, 1.811, 15.306], [5.819, 8.123, 22.165], [0.697, 7.716, 15.983], [4.07, 6.719, 21.679], [5.897, 2.539, 20.093], [9.322, 9.554, 23.69], [7.57, 9.241, 21.872], [2.319, 1.498, 23.632], [8.96, 5.169, 19.44], [1.901, 0.979, 16.32], [4.072, 0.208, 23.257], [4.405, 7.648, 16.215], [9.105, 3.069, 17.6], [2.32, 6.748, 23.634], [0.57, 9.241, 21.869], [0.573, 6.72, 21.678], [5.688, 6.13, 16.603], [0.57, 3.991, 21.866], [5.82, 2.874, 22.159], [7.571, 0.207, 23.258], [2.318, 4.306, 23.686], [7.569, 6.721, 21.679], [10.497, 7.097, 17.806], [4.069, 1.47, 21.675], [7.571, 5.458, 23.258], [0.573, 1.469, 21.674], [9.321, 2.873, 22.159], [9.26, 7.834, 19.981], [5.822, 4.302, 23.688], [9.383, 1.744, 16.236], [4.07, 5.458, 23.26], [7.572, 1.469, 21.675], [9.327, 8.995, 18.243], [0.571, 5.457, 23.257], [9.321, 6.744, 23.632], [0.667, 1.642, 19.566], [4.071, 3.992, 21.871], [2.611, 8.01, 20.1], [9.321, 8.123, 22.163], [2.518, 7.092, 15.906], [4.074, 9.244, 21.868], [9.32, 1.493, 23.628], [9.179, 2.468, 19.938], [2.322, 8.124, 22.162], [4.158, 9.022, 19.3], [0.571, 0.208, 23.255], [0.891, 9.38, 17.458], [3.766, 6.089, 19.73], [4.123, 7.308, 18.21], [5.82, 9.552, 23.693], [7.578, 7.063, 17.759], [9.321, 4.304, 23.686], [2.427, 2.678, 20.085], [4.178, 1.916, 19.346], [7.302, 2.026, 17.89], [0.151, 6.187, 19.551], [5.822, 1.492, 23.626], [7.571, 3.992, 21.869], [5.818, 6.743, 23.634], [3.922, 3.073, 10.964], [6.01, 0.482, 17.064], [0.879, 6.657, 11.846], [10.206, 0.446, 15.132], [7.26, 2.24, 13.281], [2.425, 0.375, 18.982], [7.671, 6.584, 15.401], [7.594, 8.678, 15.107], [6.951, 6.527, 16.652], [3.853, 7.572, 13.631], [1.852, 7.492, 12.257], [8.571, 4.508, 13.901], [5.31, 0.209, 19.18], [3.012, 6.89, 12.776], [3.663, 8.853, 14.072], [5.927, 4.385, 13.804], [4.118, 4.858, 13.474], [7.555, 9.96, 18.287], [4.791, 6.846, 14.243], [1.981, 5.369, 19.444]]}, "structure_after_r2SCAN": {"cell_angstrom": [10.5, 10.5, 29.0], "elements": "Si Si O O O Si O Si Si O O Si O O Si O O O O O O Si O O Si Si Si Si O O O Si O O O O Si O Si O O O O O Si O O O Si O O Si O Si O O Si O O O Si O Si O O O O O Si O Si O Hf O Hf O O O O O O O O O Hf Hf Hf Hf O O O O O O O Hf Hf Hf O O O O O Hf Hf O O O O Hf O Hf O O O Hf O Hf Hf O Hf O O Hf O O O O Hf Hf Hf O Hf O O O O O Hf O Hf O O O B Sc O Sc O O O Sc B B B O O O O O Sc O O O", "tags": "11010011101110000100101101000010011000100000001101111100010111110011101111111111112121212122211211222122222122221212212212121221212111212111122211111111111111111111", "positions_angstrom": [[1.796, 10.252, 17.438], [5.76, 7.551, 9.639], [6.332, 1.3, 5.307], [3.201, 9.388, 17.271], [5.314, 8.679, 8.514], [4.929, 1.329, 6.16], [5.07, 2.34, 11.052], [8.568, 3.899, 10.61], [1.933, 9.661, 13.738], [9.841, 3.925, 7.034], [7.36, 4.276, 11.62], [9.674, 1.056, 11.719], [9.312, -0.089, 19.404], [1.359, 10.039, 5.553], [8.41, 9.022, 7.501], [3.289, 8.158, 5.734], [5.456, 6.79, 6.53], [9.697, 5.086, 10.61], [3.045, 9.826, 7.746], [9.927, 9.384, 7.072], [4.479, 6.638, 10.126], [8.284, 3.799, 7.495], [9.866, 1.057, 13.302], [3.753, 4.201, 11.631], [10.483, 0.13, 6.198], [8.604, 5.352, 15.251], [7.74, 1.018, 6.081], [6.879, 6.454, 7.224], [4.402, 2.863, 6.24], [0.426, 1.409, 7.068], [0.649, 1.114, 11.002], [3.821, 6.833, 6.513], [3.861, 0.31, 5.47], [2.871, 2.405, 10.28], [2.473, 0.657, 13.803], [8.003, 7.577, 6.896], [0.567, 2.962, 7.46], [3.082, 6.84, 7.991], [1.278, 2.516, 10.476], [7.867, 2.301, 7.068], [8.279, 9.181, 9.093], [9.19, 0.723, 5.327], [6.716, 6.516, 8.844], [3.444, 5.372, 5.886], [4.472, 10.071, 8.52], [1.948, 3.514, 6.886], [5.241, 1.08, 15.095], [4.223, 10.442, 10.093], [2.856, 9.693, 6.116], [9.858, 6.316, 14.997], [8.979, 2.395, 11.086], [3.388, 5.806, 9.188], [6.598, 8.367, 10.825], [6.257, 0.868, 13.808], [8.104, 3.951, 9.087], [0.556, 2.949, 9.078], [3.469, 4.04, 6.836], [1.531, 8.834, 12.366], [7.447, 10.14, 6.863], [7.402, 10.281, 14.282], [7.082, 3.813, 13.148], [4.041, 1.734, 17.41], [0.764, 5.229, 10.958], [1.058, 3.741, 11.559], [3.98, 4.497, 8.341], [5.157, 0.792, 7.694], [1.937, 5.53, 9.861], [6.714, 0.466, 10.263], [5.304, 0.756, 10.996], [7.414, 4.981, 6.8], [7.623, 9.646, 10.454], [8.825, 10.158, 11.417], [6.89, 6.128, 19.705], [3.094, 3.527, 14.71], [7.188, 0.905, 19.686], [5.605, 8.921, 16.182], [0.042, 2.61, 18.181], [8.61, 4.521, 16.619], [0.686, 9.304, 14.743], [5.412, 0.238, 12.555], [5.223, 5.103, 19.645], [8.792, 8.854, 16.123], [1.834, 9.33, 23.776], [5.207, 7.779, 20.17], [1.832, 2.646, 22.25], [3.241, 1.76, 15.344], [5.331, 7.894, 22.256], [0.332, 7.666, 16.047], [3.582, 6.491, 21.77], [5.435, 2.338, 20.183], [8.833, 9.326, 23.78], [7.081, 9.013, 21.963], [1.831, 1.27, 23.722], [8.588, 5.017, 19.536], [1.69, 0.955, 16.401], [3.584, -0.02, 23.347], [3.996, 7.552, 16.296], [8.688, 2.841, 17.603], [1.832, 6.52, 23.725], [0.082, 9.013, 21.96], [0.085, 6.492, 21.769], [5.307, 6.044, 16.706], [0.082, 3.763, 21.957], [5.332, 2.646, 22.25], [7.083, -0.021, 23.348], [1.83, 4.078, 23.777], [7.08, 6.493, 21.769], [10.15, 7.021, 17.896], [3.581, 1.242, 21.766], [7.082, 5.23, 23.349], [0.084, 1.241, 21.764], [8.832, 2.645, 22.25], [8.78, 7.651, 20.063], [5.333, 4.074, 23.779], [8.91, 1.555, 16.211], [3.582, 5.23, 23.351], [7.083, 1.241, 21.766], [8.868, 8.816, 18.292], [0.083, 5.229, 23.348], [8.833, 6.516, 23.723], [0.208, 1.409, 19.652], [3.582, 3.764, 21.962], [2.105, 7.824, 20.189], [8.832, 7.895, 22.254], [2.132, 6.99, 15.898], [3.585, 9.016, 21.959], [8.832, 1.265, 23.719], [8.736, 2.266, 20.05], [1.833, 7.896, 22.253], [3.635, 8.867, 19.378], [0.083, -0.02, 23.346], [0.453, 9.351, 17.451], [3.388, 5.93, 19.793], [3.634, 7.166, 18.267], [5.332, 9.324, 23.784], [7.214, 6.928, 17.862], [8.833, 4.076, 23.777], [1.951, 2.449, 20.178], [3.731, 1.727, 19.408], [6.893, 1.854, 17.987], [-0.225, 6.056, 19.62], [5.333, 1.264, 23.717], [7.083, 3.764, 21.96], [5.329, 6.515, 23.725], [3.878, 3.031, 10.996], [5.622, 0.335, 17.16], [0.769, 6.6, 11.857], [9.452, 0.221, 14.967], [7.041, 2.19, 13.352], [2.021, 0.177, 19.043], [7.322, 6.422, 15.517], [7.134, 8.48, 15.101], [6.582, 6.393, 16.754], [3.628, 7.582, 13.691], [1.696, 7.48, 12.263], [8.349, 4.408, 13.99], [4.851, 0.015, 19.266], [2.909, 6.928, 12.716], [3.288, 8.79, 14.241], [5.746, 4.404, 13.742], [3.925, 4.842, 13.475], [7.103, 9.793, 18.362], [4.582, 6.872, 14.309], [1.592, 5.194, 19.534]]}, "run_times": ["melt and quench of 2 cells with the learned potential PET-MAD, 64 runs (164 atoms): 2,344 to 6,112 s each on 4 vCPUs (AMD EPYC, Intel Xeon).", "r²SCAN relaxation, 128 runs (164 atoms): 100 to 1,274 s each on 16 vCPUs (AMD EPYC, Intel Xeon).", "HSE06 single point, 4 runs (164 atoms): 484 to 896 s each on 16 vCPUs (AMD EPYC, Intel Xeon)."]}